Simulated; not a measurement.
{"film": "amorphous In–Ga–Zn oxide (In:Ga:Zn = 1:3:2)", "defect": "an oxygen vacancy", "method": "Plane-wave PAW DFT in VASP 6.6.1, with the potentials In_d, Ga_d_GW, Zn, O and H, at 450 eV, in a periodic amorphous cell of about 72 metal atoms, made self-consistent at the one k-point (¼, ¼, ¼). Each run begins with a rough one in PBEsol, which in a charged cell gives a BRMIX warning, as it starts from neutral atoms. Every run is a single point at a structure that r²SCAN relaxed in our DFT code, in a cell that a learned potential had quenched. A defect's structure is a minimum from a search about one site. It needn't be the lowest there, nor its charge the stable one. The cell has one defect for about 100 O, and a uniform background cancels any charge. Its O are matched to the perfect film's by the least movement, which also names any vacant site, and a distance from the defect is from the nearest of that site and its H. r²SCAN and LAK are meta-GGAs, and HSE06 is a screened hybrid. A quadrupole coupling, as NMR sees it, is C_Q = eQV_zz/h, where V_zz is the largest principal value in size of the electric field gradient at the nucleus, with the atoms at rest and no spin. η is that tensor's asymmetry, from 0 to 1, and near 1 the sign of C_Q means little. Q is 2.85783 for ²H, −25.58 for ¹⁷O, 772 for ¹¹⁵In, 107 for ⁷¹Ga and 122 for ⁶⁷Zn, in mb (Pyykkö, Mol. Phys. 116, 1328, 2018), the last good to 8%. The cores are frozen, so their polarisation is left out. The atoms described are any H, any hydroxyl's O, the nearest metal to any H on metal and, where electrons are trapped, the nearby metal or pair of metals whose spheres gain most s electrons in r²SCAN. Beside an H, those must also match the metals that hold the electrons in our DFT code. If that leaves no O or no metal, the most changed one is added, which is that within 4 Å whose 1s level the defect moves most, up or down. In, Ga and Zn count as bonded to O within 2.65, 2.35 and 2.5 Å, and to H within 2.45, 2.2 and 2.25, and H to O within 1.3.", "film's_making": "The film is modelled by 8 cubic, periodic and stoichiometric cells of 168 atoms, with no surface and no hydrogen of their own. A learned potential cooled each from a melt, at 10 K/ps from 1,900 to 700 K, at no pressure. r²SCAN relaxed the cells to zero pressure, though a cube keeps a shear stress of about 1 GPa, and aged them: it put a vacancy (neutral, and +2) or a proton at each O, or a hydride beside each metal atom, relaxed, undid that and relaxed again, and kept any form that was over 0.04 eV lower with no O–O or metal–metal bond. A wider search can still find lower ones. A sputtered or ALD film isn't made so, and its structure may differ.", "known_errors": "Against PySCF's r²SCAN with all electrons in 11 small molecules, the gradients at In, Ga and Zn were on average 10 to 12% too small with the usual potentials, and 2 to 4% with semicore ones, which free the next s and p shells. With either they were about 4% too small at O, and 3% too large at H. In four cells of amorphous InGaZnO₄, semicore potentials raised In's by 10%, Ga's by 9% and Zn's by 4%. No value here is corrected for that. In five defects' cells with the usual potentials, a cutoff of 600 eV or four k-points moved an element's in r²SCAN by under 1% on average. No larger cell was tried, and no second code has repeated a film.", "lab_check": "Against seven measured couplings of Zn, Ga and O in crystalline oxides and hydroxides, r²SCAN's median miss was 20%, which misses our bar of 15%, LAK's 20% and HSE06's 18%. r²SCAN's were 20 to 26% too small at three Ga, 43% at the one Zn, and up to 17% too large at three O. With semicore potentials, which we tried afterwards, its median miss was 18%. We found none at In or H, or in a film.", "series": "Quadrupole couplings: oxygen vacancies in amorphous In–Ga–Zn oxide (In:Ga:Zn = 1:3:2)", "cell": {"name": "cell 8, site 108", "atoms_with_no_defect": "In12 Ga36 Zn24 O96", "side_Å": 12.84, "film's_density_g/cm³": 5.48}, "charge": "+2", "metals_about_the_vacant_site_in_the_perfect_film": "InGa2Zn", "atoms_within_4_Å_of_the_defect_or_described_below,_by_their_numbers_in_this_cell,_xyz_in_Å": "the vacant site: 0.00 0.00 0.00; O 164: -0.70 1.24 -0.72; In 2: 0.99 1.89 0.25; Zn 56: 1.79 -0.95 -1.11; Ga 25: -0.43 -0.57 2.27; O 83: -1.97 -0.68 1.19; O 92: 0.75 0.81 2.15; Ga 34: -2.27 0.84 0.19; O 94: 0.18 -2.09 1.43; In 1: -1.09 -2.54 -0.27; O 121: 1.10 0.16 -2.68; O 107: 2.72 -0.84 0.60; O 125: 0.70 -2.48 -1.38; Zn 63: -0.36 1.53 -2.64; O 143: -1.76 -1.72 -2.13; Ga 43: 2.00 -2.31 1.50; O 122: -2.34 2.20 1.40; O 82: 3.07 1.87 0.85; O 72: -3.59 0.40 -1.01; O 141: 1.85 3.01 -1.31; O 78: 0.46 3.40 1.58; In 0: 0.05 -1.77 -3.37", "about_this_form": ["A wider search in r²SCAN has since found a lower form at this site and charge."], "nuclei": [{"nucleus": "¹⁷O of atom 83", "is": "the most changed O within 4 Å", "neighbours_(and_how_many_O_each_metal_has)": "Ga at 1.84 Å (4 O), Ga at 1.88 Å (4 O), Ga at 1.98 Å (5 O), In at 2.53 Å (6 O)", "from_the_defect_Å": 2.4, "in_the_perfect_film": "Ga at 1.88 Å (5 O), Ga at 1.92 Å (5 O), Ga at 1.93 Å (5 O), In at 2.39 Å (6 O)", "moved_from_there_Å": 0.15, "in_the_perfect_film_in_r²SCAN": {"C_Q_MHz": 3.13, "η": 0.78}, "C_Q_MHz": {"r²SCAN": 3.84, "LAK": 3.64, "HSE06": 3.94}, "η": {"r²SCAN": 0.3, "LAK": 0.31, "HSE06": 0.28}}, {"nucleus": "⁶⁷Zn of atom 56", "is": "the most changed metal within 4 Å", "neighbours": "O at 1.90, 1.95, 1.96 and 2.05 Å; nearest metal Ga at 2.79 Å", "from_the_defect_Å": 2.31, "in_the_perfect_film": "O at 1.94, 2.02, 2.03, 2.04 and 2.20 Å; nearest metal Ga at 2.89 Å", "moved_from_there_Å": 0.28, "in_the_perfect_film_in_r²SCAN": {"C_Q_MHz": 13.7, "η": 0.72}, "C_Q_MHz": {"r²SCAN": 28.1, "LAK": 28.7, "HSE06": 28.4}, "η": {"r²SCAN": 0.5, "LAK": 0.49, "HSE06": 0.5}}], "other_atoms_within_4_Å": {"columns": "the atom (and its neighbours), its distance from the defect in Å, C_Q in MHz in the perfect film in r²SCAN, the same here in r²SCAN, LAK and HSE06, and η here in r²SCAN", "rows": ["O 164 (InGaZn, was InGa2Zn) 1.59 2.29 4.56 4.18 4.81 0.67", "In 2 (5 O, was 6 O) 2.15 -148 229 227 245 0.38", "Ga 25 (4 O, was 5 O) 2.38 16.5 17.7 17.7 18.4 0.56", "O 92 (In2Ga2) 2.42 3.73 -2.79 -2.62 -2.91 0.75", "Ga 34 (4 O, was 5 O) 2.42 6.5 -11.3 -11.3 -11.8 0.60", "O 94 (InGa2) 2.54 4.27 4.10 3.79 4.31 0.11", "In 1 (6 O) 2.78 253 304 301 320 0.58", "O 121 (InGaZn2) 2.90 3.31 -2.10 -2.01 -2.19 0.75", "O 107 (InGaZn2) 2.91 -2.57 2.37 2.21 2.45 0.61", "O 125 (In2Zn2) 2.92 -1.64 -1.59 -1.52 -1.66 0.34", "Zn 63 (4 O) 3.07 -12.7 19.1 19.5 19.3 0.77", "O 143 (In2Ga) 3.25 3.49 4.29 3.89 4.60 0.37", "Ga 43 (4 O) 3.41 13.4 -14.5 -14.5 -15.4 0.78", "O 122 (Ga3) 3.50 -3.53 4.81 4.52 4.99 0.39", "O 82 (In2GaZn) 3.69 2.96 3.00 2.87 3.12 0.82", "O 72 (Ga2Zn) 3.76 -4.24 -4.73 -4.54 -4.89 0.61", "O 141 (InGaZn) 3.76 4.11 4.50 4.27 4.64 0.40", "O 78 (InGa2) 3.78 2.89 3.40 3.20 3.58 0.68", "In 0 (6 O) 3.80 -65 48 48 52 0.80"]}, "run_times": ["r²SCAN ground state, with core levels and field gradients, in VASP, 2 runs (167 to 168 atoms): 898 to 900 s each on 16 vCPUs (AMD EPYC, Intel Xeon).", "LAK ground state, with core levels and field gradients, in VASP (167 atoms): 855 s on 16 vCPUs (AMD EPYC).", "HSE06 ground state, with core levels and field gradients, in VASP (167 atoms): 2,511 s on 16 vCPUs (AMD EPYC)."]}